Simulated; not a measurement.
{"material": "amorphous SiO₂/largely crystalline HfO₂ with an oxide layer of 75% Ag and 25% Mo", "family": "dipole layers between amorphous silica and largely crystalline hafnia", "design": {"dopant": "Mo", "codopant": "Ag", "share": 75}, "added_cations_1e14_per_cm2": {"Ag": 5.44, "Mo": 1.81}, "method": "Learned potentials made this structure. NEP89 quenched the two films, and PET-MAD relaxed them, and then, with every mass set to 25 u, melted the middle of the stack at 5000 K, held it at 3200 K for 4.5 ps, cooled it to 1400 K in 9 ps and then to 100 K, and relaxed it. r²SCAN at 500 eV (PAW, Γ point, dipole correction) then relaxed it for up to 12 steps, towards 0.12 eV/Å. Atoms tagged 0 stayed where the potentials put them, and those tagged 2 moved as one body. The undoped stacks' and crystalline oxides' values were calculated beforehand in the DFT code, with the same PAW files. A threshold shift is the vacuum step of a blank, which is the same stack with a layer of HfO₂, less this stack's.", "check_against_measurements": "This method missed its check: for six elements, differences between mean shifts were 0.32 V off, where 0.25 was allowed and predicting no change gives 0.44. That supports a large change's direction, and not its size. The other quantities are unchecked. No measured shift was compared for Ag. No measured shift was compared for Mo.", "limits": "There is no silicon channel, gate metal or fixed charge, and the layer was put at the interface by hand. The potentials have no explicit long-range electrostatics. PET-MAD's energies favour large dipoles more than r²SCAN's do, so it probably exaggerates differences between layers. The slab's free faces can set its gap. The melt's height is fixed by an assumed volume for each oxide, which the added thickness mostly repeats.", "note": "This is one small glass. Its step scatters from glass to glass by 0.6 to 1.2 V, depending on the layer, so only the mean of many is a prediction. A state's shares are as the DFT code divides it among the atoms, and another division would give other shares.", "zero_of_the_shifts": "The blank only adds HfO₂ to HfO₂, which should shift nothing, yet its vacuum step lies 0.26 ± 0.05 V from that of the stack with no layer, for an unknown cause. So the zero of these shifts is unsure by about that much, and those from the blank were mostly more negative than the measured ones.", "threshold_shift_of_all_cells_V": {"mean": -0.892, "standard_error": 0.084, "cells": 124, "mean_from_the_stack_with_no_layer": -0.617}, "r2SCAN": {"vacuum_step_hafnia_less_silica_eV": -1.195, "slab_gap_eV": 1.77, "highest_filled_state_shares": {"Si": 0.02, "O": 0.44, "Hf": 0.01, "Ag": 0.52, "Mo": 0.01}, "lowest_empty_state_shares": {"Si": 0.0, "O": 0.39, "Hf": 0.05, "Ag": 0.03, "Mo": 0.53}, "threshold_shift_V": -0.285, "largest_force_left_eV_per_angstrom": 0.066, "dopants": {"Ag": {"effective_coordination_number": 3.13, "oxygen_bond_angstrom": 2.262, "share_of_its_oxygens_on_Si": 0.19, "share_of_its_oxygens_on_Hf": 0.75}, "Mo": {"effective_coordination_number": 3.88, "oxygen_bond_angstrom": 1.798, "share_of_its_oxygens_on_Si": 0.0, "share_of_its_oxygens_on_Hf": 0.78}}, "Si_O_Si_bridges": 45, "oxygens_on_one_Si": 6, "O_O_bonds": 0}, "structure_from_the_learned_potentials": {"cell_angstrom": [10.5, 10.5, 29.0], "elements": "Si O Si O O O O O O Si O O Si O O O Si O O O Si O O O Si O O O O O Si O Si Si Si Si Si Si O O O O O Si Si O O O Si O O Si O Si Si O O Si O Si O O O O Si O O O O O Si O O Hf O O O O O O O O Hf Hf O Hf O O Hf O O O O O O O O O Hf Hf Hf Hf Hf Hf Hf O Hf O O O O O Hf Hf Hf Hf O O O Hf O O O Hf O O O Hf O O O O O Hf Hf O O O O Hf O Hf O O O O O Ag O O O Ag O Ag Ag O Mo Ag Ag O Mo", "tags": "00101001100001000111111100000101000011100011011011010110011001000110111021122122111211212121211222121211122111121121221122221122221212211212122111111111111111111", "positions_angstrom": [[4.132, 8.754, 5.951], [2.688, 8.373, 5.249], [9.686, 9.791, 11.552], [7.721, 10.191, 6.312], [8.727, 8.695, 12.255], [3.812, 10.216, 6.559], [1.936, 1.716, 6.07], [4.0, 2.844, 10.125], [4.172, 9.011, 12.395], [5.612, 3.394, 6.663], [0.353, 2.418, 8.159], [10.269, 0.332, 6.666], [8.254, 7.881, 8.487], [9.101, 2.811, 10.37], [8.756, 3.938, 7.922], [3.432, 5.638, 8.369], [9.342, 2.672, 8.753], [1.737, 1.445, 10.632], [2.034, 7.484, 12.127], [6.585, 2.081, 10.367], [3.582, 7.736, 11.615], [5.729, 4.551, 10.787], [7.708, 1.99, 12.751], [1.283, 6.372, 9.898], [0.407, 1.832, 6.621], [3.043, 1.366, 8.339], [9.001, 9.326, 8.469], [4.945, 4.82, 6.24], [0.233, 7.231, 5.571], [0.22, 8.828, 10.665], [9.237, 6.753, 6.009], [3.413, 7.839, 9.97], [8.638, 3.799, 6.295], [2.546, 6.866, 8.994], [3.883, 5.871, 6.814], [1.753, 7.31, 6.097], [0.757, 7.349, 11.13], [6.748, 1.196, 13.902], [4.116, 0.357, 10.664], [9.83, 2.774, 5.794], [2.514, 5.866, 5.919], [5.71, 3.415, 8.267], [0.192, 0.174, 12.463], [1.395, 1.248, 12.241], [7.04, 8.724, 6.093], [0.756, 3.382, 17.319], [6.276, 10.161, 16.962], [8.46, 1.379, 8.275], [5.545, 3.24, 9.871], [8.639, 0.335, 10.872], [4.424, 7.41, 6.839], [8.489, 7.201, 11.614], [5.634, 8.903, 5.289], [4.847, 5.007, 12.109], [7.985, 1.805, 11.136], [9.16, 6.843, 7.632], [8.917, 5.226, 5.582], [3.199, 1.471, 9.922], [8.06, 7.375, 10.017], [3.354, 1.25, 6.771], [6.888, 8.104, 7.615], [9.998, 6.512, 11.684], [7.098, 3.296, 5.998], [4.581, 2.198, 6.259], [8.854, 0.055, 7.425], [2.779, 0.694, 12.913], [5.396, 0.796, 13.05], [1.863, 7.658, 7.716], [5.649, 4.676, 13.48], [4.645, 6.606, 11.941], [4.162, 0.11, 12.28], [8.114, 7.74, 5.346], [9.215, 1.576, 23.696], [7.356, 8.945, 15.696], [8.515, 2.467, 17.039], [6.406, 1.573, 23.747], [9.216, 5.078, 23.694], [8.164, 8.388, 20.08], [1.476, 3.324, 21.935], [3.972, 8.574, 23.697], [6.882, 7.573, 17.703], [6.342, 5.204, 16.252], [3.707, 10.431, 19.607], [0.01, 10.322, 23.323], [8.654, 4.646, 14.853], [1.244, 3.403, 19.514], [3.966, 1.58, 23.692], [6.058, 3.45, 18.304], [7.844, 1.575, 22.224], [7.733, 0.72, 18.826], [4.007, 6.823, 21.738], [5.028, 8.8, 19.424], [9.222, 8.576, 23.697], [8.971, 9.498, 17.126], [6.168, 7.62, 14.822], [3.963, 5.078, 23.698], [6.405, 5.074, 23.748], [4.001, 3.331, 21.738], [6.673, 5.519, 18.129], [5.26, 6.824, 23.323], [9.328, 6.443, 19.675], [2.595, 5.076, 22.222], [4.412, 3.378, 19.548], [9.546, 4.285, 16.561], [3.688, 6.971, 19.503], [6.726, 3.325, 21.934], [0.013, 6.825, 23.319], [5.067, 1.292, 18.978], [0.088, 4.925, 19.719], [7.541, 10.358, 14.354], [2.79, 1.752, 20.203], [9.252, 3.323, 21.74], [6.971, 5.774, 14.41], [6.511, 1.723, 17.329], [7.843, 5.075, 22.223], [6.895, 9.225, 18.786], [9.255, 10.323, 21.739], [1.157, 5.075, 23.745], [5.051, 5.461, 19.367], [9.474, 0.861, 17.802], [1.156, 1.574, 23.751], [6.412, 8.576, 23.749], [6.73, 10.324, 21.931], [5.256, 3.325, 23.321], [8.744, 5.569, 17.771], [6.368, 1.966, 15.291], [6.731, 6.826, 21.937], [5.263, 10.323, 23.322], [1.48, 10.325, 21.935], [4.006, 10.321, 21.74], [2.738, 4.867, 20.095], [9.256, 6.826, 21.737], [0.992, 8.637, 15.926], [2.599, 8.576, 22.223], [2.592, 1.575, 22.224], [2.657, 0.32, 17.862], [2.956, 3.156, 18.166], [1.482, 6.826, 21.929], [7.74, 5.343, 20.06], [0.006, 3.323, 23.323], [0.332, 1.538, 19.088], [7.848, 8.575, 22.224], [1.163, 8.573, 23.746], [2.572, 8.667, 20.099], [7.558, 6.349, 12.539], [3.169, 6.944, 17.679], [0.392, 5.939, 16.236], [4.475, 7.292, 16.079], [8.86, 7.552, 15.415], [3.04, 2.033, 15.693], [1.043, 2.679, 12.828], [1.458, 4.303, 11.178], [0.494, 1.014, 16.297], [3.326, 3.299, 14.078], [0.127, 9.527, 19.925], [3.404, 4.353, 12.28], [1.964, 1.733, 16.995], [9.914, 3.608, 13.603], [2.618, 5.07, 16.617], [10.441, 7.702, 18.425], [10.306, 7.647, 16.566]]}, "structure_after_r2SCAN": {"cell_angstrom": [10.5, 10.5, 29.0], "elements": "Si O Si O O O O O O Si O O Si O O O Si O O O Si O O O Si O O O O O Si O Si Si Si Si Si Si O O O O O Si Si O O O Si O O Si O Si Si O O Si O Si O O O O Si O O O O O Si O O Hf O O O O O O O O Hf Hf O Hf O O Hf O O O O O O O O O Hf Hf Hf Hf Hf Hf Hf O Hf O O O O O Hf Hf Hf Hf O O O Hf O O O Hf O O O Hf O O O O O Hf Hf O O O O Hf O Hf O O O O O Ag O O O Ag O Ag Ag O Mo Ag Ag O Mo", "tags": "00101001100001000111111100000101000011100011011011010110011001000110111021122122111211212121211222121211122111121121221122221122221212211212122111111111111111111", "positions_angstrom": [[4.132, 8.754, 5.951], [2.688, 8.373, 5.249], [9.667, 9.782, 11.543], [7.721, 10.191, 6.312], [8.715, 8.675, 12.237], [3.812, 10.216, 6.559], [1.936, 1.716, 6.07], [3.996, 2.803, 10.159], [4.181, 9.019, 12.403], [5.612, 3.394, 6.663], [0.353, 2.418, 8.159], [10.269, 0.332, 6.666], [8.254, 7.881, 8.487], [9.11, 2.81, 10.366], [8.756, 3.938, 7.922], [3.432, 5.638, 8.369], [9.342, 2.672, 8.753], [1.708, 1.422, 10.606], [2.051, 7.494, 12.121], [6.585, 2.075, 10.328], [3.591, 7.76, 11.598], [5.692, 4.564, 10.721], [7.704, 2.045, 12.694], [1.283, 6.378, 9.896], [0.407, 1.832, 6.621], [3.043, 1.366, 8.339], [9.001, 9.326, 8.469], [4.945, 4.82, 6.24], [0.233, 7.231, 5.571], [0.22, 8.827, 10.669], [9.237, 6.753, 6.009], [3.402, 7.859, 9.957], [8.638, 3.799, 6.295], [2.546, 6.866, 8.994], [3.883, 5.871, 6.814], [1.753, 7.31, 6.097], [0.769, 7.353, 11.133], [6.724, 1.24, 13.8], [4.079, 0.306, 10.628], [9.83, 2.774, 5.794], [2.514, 5.866, 5.919], [5.71, 3.415, 8.267], [0.156, 0.179, 12.457], [1.37, 1.231, 12.217], [7.04, 8.724, 6.093], [0.774, 3.438, 17.131], [6.303, 10.188, 16.779], [8.46, 1.379, 8.275], [5.528, 3.223, 9.858], [8.621, 0.326, 10.859], [4.424, 7.41, 6.839], [8.501, 7.183, 11.585], [5.634, 8.903, 5.289], [4.802, 5.047, 12.016], [7.981, 1.803, 11.099], [9.16, 6.843, 7.632], [8.917, 5.226, 5.582], [3.179, 1.445, 9.916], [8.075, 7.364, 10.001], [3.354, 1.25, 6.771], [6.888, 8.104, 7.615], [10.016, 6.513, 11.694], [7.098, 3.296, 5.998], [4.581, 2.198, 6.259], [8.854, 0.055, 7.425], [2.75, 0.672, 12.876], [5.365, 0.868, 12.954], [1.863, 7.658, 7.716], [5.575, 4.651, 13.383], [4.692, 6.655, 11.885], [4.141, 0.112, 12.247], [8.114, 7.74, 5.346], [9.231, 1.614, 23.45], [7.359, 8.948, 15.519], [8.548, 2.5, 16.841], [6.422, 1.612, 23.5], [9.232, 5.117, 23.448], [8.184, 8.433, 19.84], [1.492, 3.363, 21.688], [3.987, 8.613, 23.451], [6.895, 7.62, 17.497], [6.273, 5.19, 16.111], [3.682, 10.468, 19.351], [0.026, 10.361, 23.077], [8.614, 4.65, 14.685], [1.239, 3.441, 19.252], [3.982, 1.619, 23.446], [6.111, 3.479, 18.197], [7.859, 1.614, 21.977], [7.783, 0.732, 18.604], [4.023, 6.862, 21.491], [4.991, 8.821, 19.189], [9.238, 8.615, 23.45], [9.03, 9.524, 16.832], [6.148, 7.625, 14.661], [3.979, 5.117, 23.452], [6.421, 5.112, 23.501], [4.017, 3.37, 21.491], [6.676, 5.554, 17.954], [5.276, 6.864, 23.077], [9.354, 6.5, 19.426], [2.611, 5.115, 21.975], [4.407, 3.418, 19.33], [9.56, 4.318, 16.359], [3.638, 6.997, 19.248], [6.742, 3.364, 21.687], [0.029, 6.864, 23.072], [5.088, 1.296, 18.777], [0.113, 4.986, 19.509], [7.498, 10.38, 14.19], [2.794, 1.801, 19.956], [9.268, 3.362, 21.493], [6.914, 5.756, 14.291], [6.55, 1.767, 17.189], [7.859, 5.114, 21.976], [6.862, 9.264, 18.592], [9.271, 10.362, 21.493], [1.172, 5.114, 23.498], [5.031, 5.524, 19.134], [9.519, 0.875, 17.538], [1.172, 1.613, 23.504], [6.428, 8.615, 23.502], [6.745, 10.363, 21.685], [5.271, 3.364, 23.075], [8.746, 5.6, 17.55], [6.359, 2.019, 15.172], [6.747, 6.865, 21.69], [5.279, 10.362, 23.075], [1.495, 10.364, 21.688], [4.022, 10.36, 21.494], [2.74, 4.882, 19.843], [9.272, 6.865, 21.49], [0.983, 8.644, 15.588], [2.614, 8.615, 21.977], [2.608, 1.614, 21.978], [2.673, 0.353, 17.601], [2.993, 3.17, 17.904], [1.498, 6.866, 21.683], [7.765, 5.39, 19.837], [0.022, 3.362, 23.077], [0.329, 1.552, 18.869], [7.864, 8.614, 21.978], [1.178, 8.612, 23.5], [2.544, 8.711, 19.852], [7.542, 6.296, 12.438], [3.103, 6.938, 17.437], [0.392, 5.954, 15.971], [4.419, 7.352, 15.866], [8.832, 7.526, 15.19], [3.118, 2.008, 15.435], [1.046, 2.673, 12.791], [1.353, 4.23, 11.048], [0.523, 1.121, 16.05], [3.228, 3.415, 13.932], [0.155, 9.59, 19.643], [3.304, 4.502, 12.146], [2.026, 1.796, 16.739], [9.899, 3.668, 13.423], [2.64, 5.121, 16.15], [10.456, 7.725, 18.148], [10.312, 7.668, 16.287]]}, "run_times": ["melt and quench of 2 cells with the learned potential PET-MAD, 64 runs (161 atoms): 1,907 to 6,423 s each on 4 vCPUs (AMD EPYC, Intel Xeon).", "r²SCAN relaxation, 124 runs (161 atoms): 119 to 1,151 s each on 16 vCPUs (AMD EPYC, Intel Xeon).", "HSE06 single point, 4 runs (161 atoms): 482 to 932 s each on 16 vCPUs (AMD EPYC, Intel Xeon)."]}